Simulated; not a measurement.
{"material": "amorphous SiO₂/largely crystalline HfO₂ with an oxide layer of 50% In and 50% Li, at 3.6×10¹⁴ cations/cm²", "family": "thinner and thicker dipole layers between amorphous silica and largely crystalline hafnia", "design": {"dopant": "Li", "codopant": "In", "share": 50, "cations": 4}, "added_cations_1e14_per_cm2": {"In": 1.81, "Li": 1.81}, "method": "Learned potentials made this structure. NEP89 quenched the two films, and PET-MAD relaxed them, and then, with every mass set to 25 u, melted the middle of the stack at 5000 K, held it at 3200 K for 4.5 ps, cooled it to 1400 K in 9 ps and then to 100 K, and relaxed it. r²SCAN at 500 eV (PAW, Γ point, dipole correction) then relaxed it for up to 12 steps, towards 0.12 eV/Å. Atoms tagged 0 stayed where the potentials put them, and those tagged 2 moved as one body. The undoped stacks' and crystalline oxides' values were calculated beforehand in the DFT code, with the same PAW files. A threshold shift is the vacuum step of a blank, which is the same stack with a layer of HfO₂, less this stack's. The blank's layer has as many cations as this one. What HSE06 adds to the blank is taken from a blank with eight. No cell was tested for whether bonds still join the silica to the hafnia.", "check_against_measurements": "At this dose the method failed its check. With La, Al and Y, mean shifts from the blank were 0.165 V off, where predicting no shift gives 0.166, though the three came out in the measured order. From the stack with no layer, which wasn't the check's zero, they were 0.05 V off. The measured values were interpolated or scaled from other doses, and the other elements and quantities are unchecked at this one. No measured shift was compared for In. No measured shift was compared for Li.", "limits": "There is no silicon channel, gate metal or fixed charge, and the layer was put at the interface by hand. The potentials have no explicit long-range electrostatics. PET-MAD's energies favour large dipoles more than r²SCAN's do, so it probably exaggerates differences between layers. The slab's free faces can set its gap. The melt's height is fixed by an assumed volume for each oxide, which the added thickness mostly repeats.", "note": "This is one small glass. Its step scatters from glass to glass by 0.6 to 1.2 V, depending on the layer, so only the mean of many is a prediction. A state's shares are as the DFT code divides it among the atoms, and another division would give other shares.", "zero_of_the_shifts": "The blank only adds HfO₂ to HfO₂, which should shift nothing, yet its vacuum step lies 0.21 ± 0.05 V from that of the stack with no layer, for an unknown cause. So the zero of these shifts is unsure by about that much, and those from the blank were mostly more negative than the measured ones.", "threshold_shift_of_all_cells_V": {"mean": -0.477, "standard_error": 0.083, "cells": 128, "mean_from_the_stack_with_no_layer": -0.264}, "r2SCAN": {"vacuum_step_hafnia_less_silica_eV": -0.964, "slab_gap_eV": 3.127, "highest_filled_state_shares": {"Si": 0.0, "O": 0.94, "Hf": 0.05, "Li": 0.0, "In": 0.01}, "lowest_empty_state_shares": {"Si": 0.03, "O": 0.51, "Hf": 0.05, "Li": 0.01, "In": 0.4}, "threshold_shift_V": -0.383, "largest_force_left_eV_per_angstrom": 0.118, "dopants": {"In": {"effective_coordination_number": 5.75, "oxygen_bond_angstrom": 2.193, "share_of_its_oxygens_on_Si": 0.25, "share_of_its_oxygens_on_Hf": 0.83}, "Li": {"effective_coordination_number": 3.01, "oxygen_bond_angstrom": 1.927, "share_of_its_oxygens_on_Si": 0.8, "share_of_its_oxygens_on_Hf": 0.4}}, "Si_O_Si_bridges": 43, "oxygens_on_one_Si": 9, "O_O_bonds": 0}, "structure_from_the_learned_potentials": {"cell_angstrom": [10.5, 10.5, 27.0], "elements": "Si O Si O O Si Si O Si O O O O Si O Si O O O O Si O Si O O Si Si Si O O O O Si O O Si O O O Si O O O Si O Si O O O O O O O Si Si O O O O O O O Si Si Si O Si O O Si O O Hf Hf Hf Hf Hf O O O Hf Hf O Hf Hf O O O O O O Hf O O O O O O Hf Hf O Hf O O O O O O Hf O O O Hf O Hf O Hf Hf O O O O O Hf O Hf O O O O O Hf Hf O Hf Hf O O O O O O O O O Li O O Li In O In", "tags": "11110010100100000000010111100001010100101010001010110011000111111111001122212222211122112112121211111212111212122212112122121212122112212111212211111111", "positions_angstrom": [[7.896, 5.188, 8.606], [7.393, 4.749, 14.478], [1.383, 2.046, 10.862], [10.409, 1.643, 11.392], [0.617, 8.298, 5.613], [5.634, 7.336, 8.293], [7.189, 6.09, 13.612], [6.863, 6.361, 8.743], [9.59, 0.243, 11.146], [8.092, 10.269, 7.689], [0.619, 5.64, 5.748], [4.884, 7.958, 9.57], [3.835, 1.949, 5.122], [0.667, 4.243, 6.578], [4.625, 6.351, 7.467], [8.202, 0.136, 6.094], [4.425, 3.103, 7.364], [7.179, 9.641, 5.283], [0.771, 4.534, 8.177], [8.822, 2.155, 8.323], [4.677, 1.736, 8.202], [7.578, 5.751, 12.072], [8.435, 2.931, 6.956], [2.586, 9.372, 9.476], [9.239, 4.372, 17.966], [4.753, 6.479, 14.902], [4.116, 1.162, 11.147], [1.352, 7.004, 6.209], [7.817, 1.752, 5.972], [5.42, 7.312, 5.121], [9.778, 3.491, 6.256], [1.012, 5.681, 12.912], [3.579, 0.453, 5.765], [7.424, 3.045, 12.168], [2.006, 3.444, 6.146], [3.769, 8.781, 10.43], [9.753, 10.49, 5.614], [1.272, 7.04, 7.842], [3.257, 7.985, 11.684], [5.799, 8.831, 5.687], [4.573, 10.124, 11.008], [2.869, 7.014, 5.66], [2.615, 1.376, 11.712], [7.788, 0.97, 8.737], [6.238, 1.427, 8.526], [0.658, 9.84, 6.11], [7.899, 4.291, 9.942], [2.009, 0.063, 5.556], [9.284, 6.019, 8.399], [0.725, 9.852, 7.719], [8.192, 0.542, 10.285], [0.052, 9.785, 10.231], [3.978, 0.544, 7.343], [3.627, 3.347, 5.968], [0.64, 4.91, 11.536], [1.465, 1.326, 9.381], [5.976, 8.555, 7.28], [4.214, 4.76, 5.369], [7.401, 4.099, 7.479], [4.028, 5.23, 15.57], [9.418, 10.116, 12.611], [4.13, 1.927, 9.721], [8.136, 4.349, 11.515], [0.378, 5.991, 8.735], [6.579, 1.963, 12.927], [5.587, 6.492, 13.502], [1.237, 10.205, 9.192], [9.69, 4.277, 11.847], [4.566, 9.791, 5.204], [4.319, 6.324, 5.864], [1.549, 3.658, 11.021], [0.634, 6.034, 10.332], [6.769, 4.407, 20.347], [9.356, 2.654, 21.446], [4.106, 9.656, 21.438], [2.497, 4.278, 16.595], [9.358, 9.653, 21.443], [8.21, 0.907, 21.871], [5.36, 6.155, 19.863], [2.638, 6.156, 20.058], [1.522, 4.407, 20.35], [5.132, 6.107, 17.84], [3.943, 4.409, 18.038], [10.226, 2.587, 17.739], [9.356, 6.152, 21.445], [5.4, 4.41, 21.822], [6.482, 7.827, 18.189], [1.278, 4.527, 18.242], [0.15, 7.909, 21.812], [9.067, 6.05, 16.132], [6.34, 2.724, 16.297], [1.523, 7.907, 20.342], [1.216, 7.832, 18.169], [8.208, 4.407, 21.874], [3.507, 9.786, 16.202], [0.149, 4.402, 21.82], [3.642, 7.613, 14.696], [9.116, 0.836, 17.893], [2.358, 8.085, 16.3], [2.307, 0.97, 16.389], [3.873, 0.879, 18.021], [6.772, 7.902, 20.344], [8.1, 7.321, 14.189], [2.635, 2.659, 20.062], [8.925, 2.62, 16.094], [1.172, 0.921, 18.153], [6.374, 0.858, 18.188], [0.111, 2.649, 19.864], [5.001, 2.54, 17.753], [7.89, 6.153, 20.052], [3.878, 7.707, 17.624], [5.357, 2.665, 19.862], [6.773, 0.907, 20.344], [2.635, 9.657, 20.05], [10.192, 9.669, 17.833], [5.399, 0.908, 21.811], [10.459, 9.943, 14.351], [5.0, 9.687, 17.712], [8.209, 7.9, 21.871], [0.981, 9.589, 16.333], [7.885, 2.658, 20.057], [2.959, 7.91, 21.869], [1.354, 0.756, 14.553], [4.106, 2.658, 21.448], [9.13, 7.931, 17.807], [1.52, 0.906, 20.344], [7.08, 1.106, 14.091], [2.959, 0.905, 21.869], [6.015, 6.675, 15.99], [0.108, 9.658, 19.858], [5.4, 7.907, 21.815], [7.685, 8.009, 16.349], [7.79, 4.202, 16.414], [2.959, 4.41, 21.879], [4.108, 6.157, 21.448], [10.405, 6.118, 17.772], [5.358, 9.652, 19.855], [6.395, 9.574, 16.225], [1.296, 6.088, 16.114], [6.566, 4.605, 18.093], [0.115, 6.152, 19.865], [1.104, 2.823, 16.308], [0.149, 0.902, 21.818], [7.882, 9.654, 20.062], [0.826, 8.165, 14.182], [4.402, 8.268, 13.056], [5.165, 1.802, 12.238], [3.578, 2.572, 16.195], [1.894, 7.424, 12.696], [10.257, 6.402, 14.437], [8.972, 9.659, 15.781], [7.56, 0.925, 16.259]]}, "structure_after_r2SCAN": {"cell_angstrom": [10.5, 10.5, 27.0], "elements": "Si O Si O O Si Si O Si O O O O Si O Si O O O O Si O Si O O Si Si Si O O O O Si O O Si O O O Si O O O Si O Si O O O O O O O Si Si O O O O O O O Si Si Si O Si O O Si O O Hf Hf Hf Hf Hf O O O Hf Hf O Hf Hf O O O O O O Hf O O O O O O Hf Hf O Hf O O O O O O Hf O O O Hf O Hf O Hf Hf O O O O O Hf O Hf O O O O O Hf Hf O Hf Hf O O O O O O O O O Li O O Li In O In", "tags": "11110010100100000000010111100001010100101010001010110011000111111111001122212222211122112112121211111212111212122212112122121212122112212111212211111111", "positions_angstrom": [[7.939, 5.232, 8.537], [7.022, 4.676, 14.283], [1.254, 2.048, 10.879], [10.3, 1.592, 11.427], [0.617, 8.298, 5.613], [5.634, 7.336, 8.293], [6.858, 6.03, 13.423], [6.863, 6.361, 8.743], [9.51, 0.188, 11.109], [8.092, 10.269, 7.689], [0.619, 5.64, 5.748], [4.871, 7.995, 9.554], [3.835, 1.949, 5.122], [0.667, 4.243, 6.578], [4.625, 6.351, 7.467], [8.202, 0.136, 6.094], [4.425, 3.103, 7.364], [7.179, 9.641, 5.283], [0.771, 4.534, 8.177], [8.822, 2.155, 8.323], [4.677, 1.736, 8.202], [7.216, 5.664, 11.881], [8.435, 2.931, 6.956], [2.574, 9.427, 9.463], [8.831, 4.36, 17.801], [4.432, 6.458, 14.744], [4.024, 1.183, 11.145], [1.352, 7.004, 6.209], [7.817, 1.752, 5.972], [5.42, 7.312, 5.121], [9.778, 3.491, 6.256], [0.999, 5.718, 12.896], [3.579, 0.453, 5.765], [7.394, 2.972, 11.946], [2.006, 3.444, 6.146], [3.728, 8.79, 10.42], [9.753, 10.49, 5.614], [1.272, 7.04, 7.842], [3.181, 7.965, 11.636], [5.799, 8.831, 5.687], [4.487, 10.135, 11.076], [2.869, 7.014, 5.66], [2.525, 1.424, 11.702], [7.788, 0.97, 8.737], [6.238, 1.427, 8.526], [0.658, 9.84, 6.11], [8.17, 4.354, 9.864], [2.009, 0.063, 5.556], [9.285, 6.08, 8.203], [0.725, 9.852, 7.719], [8.132, 0.511, 10.261], [0.014, 9.771, 10.207], [3.978, 0.544, 7.343], [3.627, 3.347, 5.968], [0.52, 4.964, 11.555], [1.367, 1.349, 9.392], [5.976, 8.555, 7.28], [4.214, 4.76, 5.369], [7.401, 4.099, 7.479], [3.719, 5.258, 15.522], [9.228, 9.976, 12.504], [4.08, 1.9, 9.698], [8.057, 4.366, 11.448], [0.339, 5.998, 8.695], [6.511, 1.999, 12.814], [5.264, 6.459, 13.344], [1.204, 10.223, 9.193], [9.535, 4.487, 12.07], [4.566, 9.791, 5.204], [4.319, 6.324, 5.864], [1.335, 3.663, 11.024], [0.456, 6.03, 10.307], [6.341, 4.375, 20.171], [8.928, 2.622, 21.27], [3.678, 9.624, 21.262], [2.122, 4.254, 16.449], [8.93, 9.621, 21.267], [7.781, 0.875, 21.695], [4.932, 6.122, 19.687], [2.21, 6.124, 19.882], [1.094, 4.375, 20.174], [4.729, 6.062, 17.65], [3.526, 4.376, 17.913], [9.863, 2.581, 17.569], [8.927, 6.12, 21.269], [4.972, 4.377, 21.646], [6.086, 7.808, 18.01], [0.857, 4.466, 18.068], [-0.278, 7.877, 21.636], [8.721, 6.025, 15.938], [5.991, 2.678, 16.11], [1.094, 7.875, 20.166], [0.825, 7.798, 17.978], [7.78, 4.375, 21.698], [3.162, 9.743, 16.007], [-0.279, 4.37, 21.644], [3.307, 7.576, 14.506], [8.738, 0.818, 17.712], [1.976, 8.075, 16.122], [1.97, 0.958, 16.247], [3.506, 0.849, 17.817], [6.343, 7.87, 20.168], [7.798, 7.249, 13.975], [2.207, 2.627, 19.886], [8.58, 2.623, 15.929], [0.787, 0.915, 18.004], [5.987, 0.824, 18.009], [-0.317, 2.617, 19.688], [4.635, 2.525, 17.567], [7.462, 6.12, 19.876], [3.502, 7.67, 17.433], [4.928, 2.633, 19.686], [6.344, 0.874, 20.168], [2.207, 9.625, 19.874], [9.801, 9.644, 17.671], [4.97, 0.876, 21.635], [10.187, 9.896, 14.262], [4.641, 9.638, 17.516], [7.781, 7.867, 21.695], [0.651, 9.624, 16.226], [7.457, 2.626, 19.881], [2.531, 7.878, 21.693], [1.072, 0.708, 14.382], [3.678, 2.626, 21.272], [8.746, 7.884, 17.663], [1.092, 0.874, 20.168], [7.026, 1.091, 13.931], [2.531, 0.873, 21.693], [5.692, 6.666, 15.818], [-0.32, 9.626, 19.682], [4.972, 7.875, 21.639], [7.348, 7.968, 16.18], [7.421, 4.177, 16.243], [2.53, 4.378, 21.703], [3.679, 6.125, 21.272], [10.016, 6.086, 17.601], [4.93, 9.62, 19.679], [6.054, 9.54, 16.035], [0.942, 6.031, 15.956], [6.148, 4.551, 17.898], [-0.313, 6.12, 19.689], [0.754, 2.779, 16.142], [-0.279, 0.87, 21.642], [7.454, 9.622, 19.886], [0.587, 8.124, 14.176], [4.284, 8.407, 13.012], [5.055, 1.891, 12.207], [3.23, 2.575, 16.021], [1.998, 7.38, 12.893], [9.984, 6.348, 14.249], [8.649, 9.585, 15.649], [7.219, 0.895, 16.108]]}, "run_times": ["melt and quench of 2 cells with the learned potential PET-MAD, 64 runs (152 atoms): 3,425 to 6,943 s each on 4 vCPUs (AMD EPYC, Intel Xeon).", "r²SCAN relaxation, 128 runs (152 atoms): 103 to 882 s each on 16 vCPUs (AMD EPYC, Intel Xeon).", "HSE06 single point, 4 runs (152 atoms): 341 to 690 s each on 16 vCPUs (AMD EPYC, Intel Xeon)."]}